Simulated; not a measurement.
{"formula": "IrAl3", "space_group": "P6_3/mmc", "property": "Mössbauer parameters", "of": {"nucleus": "193Ir"}, "method": {"name": "r²SCAN", "program": "dft", "known_error": "These runs use's own PAW data, which differ from the ground state's."}, "notes": ["Spin–orbit coupling is left out, which can move the gradients at and beside Ir. In our tests it moved some heavy elements' by next to nothing, and Bi's in Bi₂Se₃ by over half."], "values": {"sites": {"Ir": {"isomer_shift_mm_per_s": 0.58, "quadrupole_splitting_mm_per_s": 1.68, "Vzz_1e21_V_per_m2": 10.9, "asymmetry": 0, "Vzz_axis": "along c (towards a neighbouring Al)"}}}, "structure": {"cell": {"a": 4.271, "c": 7.744}, "sites": [["Ir", "2c", "1/3", "2/3", 0.25], ["Al", "2b", 0, 0, 0.25], ["Al", "4f", "1/3", "2/3", 0.5798]], "relaxed_in": "r²SCAN", "starting_structure": "a calculated one from the Alexandria database"}, "ground_state": {"method": "r²SCAN", "program": "dft", "energy_above_hull_meV_per_atom": 0, "magnetic_order": "none"}, "notes_on_the_results": {"notes": ["The parameters are for atoms at rest. Velocities are for the γ ray of 73 keV. The splitting has the sign of eQVzz, for the ground level's tabulated quadrupole moment Q of +751 mb (Stone, IAEA, INDC(NDS)-0833, 2021).", "By Löwdin's projections in the DFT code, Ir's d orbitals hold 8.18 electrons, and dxy + dx²−y² − (dxz + dyz)/2 − dz² is +0.06, with z along the axis of Vzz. These counts move charge from anions to cations, so they compare only between sites with like neighbours, and to about 0.03 electron. A positive imbalance makes Vzz more positive, but uneven p orbitals, which aren't counted, often outweigh it.", "The isomer shift is against Ir metal, from the density at the nucleus by a straight line that is fitted to the measured shifts of 7 sites. So few sites make the known error itself unsure, and five of them are complex ions, which we calculated in salts of our own choice.", "The remaining notes are on the crystal's structure and ground state.", "The crystal's relaxation began in space group Pnma with 16 atoms in the primitive cell, and ended within 0.03 Å of the higher symmetry of space group P6_3/mmc."]}, "run_times": {"this_property": ["r²SCAN single point with electric field gradients (8 atoms, 3,971 k-points): 42 s on 4 vCPUs (Intel Xeon).", "r²SCAN single point with electric field gradients on a coarser k-mesh as a check (8 atoms, 2,025 k-points): 27 s on 4 vCPUs (Intel Xeon).", "r²SCAN single point (8 atoms, 1,008 k-points): 10 s on 4 vCPUs (AMD EPYC).", "Together these used 5.3 vCPU-minutes."]}}